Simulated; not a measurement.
{"formula": "CaGeO3", "space_group": "I4_1/a", "property": "spin–orbit splittings at the band edges", "method": {"name": "r²SCAN with spin–orbit coupling", "program": "dft", "known_error": "In our tests on 11 semiconductors with no atom heavier than tellurium, r²SCAN's split-off energies were typically 5% under the measured ones (in Carrier and Wei, arXiv:cond-mat/0403409), while its gaps are usually too narrow, and its spin splittings have had only one test against measurement (Sakano et al., arXiv:1205.3005)."}, "notes": ["The bands, and so the gap, were made self-consistent with spin–orbit coupling, with no atom moved.", "The crystal has an inversion, which with time reversal keeps every level twofold, so no band's spins are split.", "Coordinates of k are in the reciprocal axes of the conventional cell.", "The remaining notes are on the crystal's structure and ground state.", "The measured crystal that matches it was made under high pressure, and may be only metastable at normal pressure.", "The gap in r²SCAN is typically 20 to 30% too narrow, by our tests."], "structure": {"origin_choice": 2, "cell": {"a": 12.519, "c": 12.363}, "sites": [["Ca", "8c", 0, 0, 0], ["Ca", "8e", 0, 0.25, 0.373], ["Ca", "16f", 0.1244, 0.0034, 0.2473], ["Ge", "4a", 0, 0.25, 0.125], ["Ge", "4b", 0, 0.25, 0.625], ["Ge", "8d", 0, 0, 0.5], ["Ge", "16f", 0.1266, 0.0148, 0.7429], ["O", "16f", 0.0305, 0.0666, 0.8292], ["O", "16f", 0.0406, 0.1468, 0.5346], ["O", "16f", 0.0423, 0.4569, 0.3606], ["O", "16f", 0.0677, 0.3332, 0.0331], ["O", "16f", 0.1391, 0.4739, 0.5563], ["O", "16f", 0.1717, 0.0384, 0.0503]], "relaxed_in": "r²SCAN", "starting_structure": "a measured one from the Crystallography Open Database"}, "values": {"r²SCAN_gap_without_the_coupling_eV": 3.43, "r²SCAN_gap_with_the_coupling_eV": 3.43, "valence_top_at": "zone-boundary point k = (1, 0, 0)", "conduction_bottom_at": "Γ", "valence_spin_splitting_meV": 0, "valence_spin_splitting_coefficient_α_eV_Å": 0, "conduction_spin_splitting_meV": 0, "conduction_spin_splitting_coefficient_α_eV_Å": 0}, "ground_state": {"method": "r²SCAN", "program": "dft", "energy_above_hull_meV_per_atom": 0, "magnetic_order": "none"}, "notes_on_the_results": {"notes": ["Without the coupling, neither edge is a threefold level that lies clear of the other bands, so no split-off energy is given."]}, "run_times": {"this_property": ["r²SCAN+SOC single point with band energies (80 atoms, 16 k-points, with a search for the band edges over many further k-points): 2.7 min on 16 vCPUs (AMD EPYC)."]}}